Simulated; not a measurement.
{"formula": "CaYCu2Sn2", "space_group": "P-3m1", "property": "relaxed structure and formation energy", "method": {"name": "r²SCAN", "program": "dft", "known_error": "On alloys and other crystals with few anions or none in our tests, it missed measured formation enthalpies by 0.05 eV per atom and volumes by 1.5% on average. Its competing phases and elements may have used any of our builds. Put on one zero, their energies agreed within 0.13 meV per atom in nine of ten, but about one magnetic run in fifty ended in another state."}, "notes": ["A learned potential took the relaxation's first steps, and DFT finished it. No distortion of lower symmetry was looked for, except any that an order of spins or orbitals brings, so the crystal may be unstable against one.", "The values with spin–orbit coupling rest on a further run, with no atom moved. All the others leave it out.", "The hull is built from a list of measured and predicted phases of these elements, in the same method. Most of those were relaxed by a learned potential and then loosely by DFT, which in a few left the potential's cell as it was.", "In our tests the cohesive energies of 22 transition metals missed by 0.4 eV per atom on average, and a compound carries its elements' errors in proportion.", "The states at the Fermi level are averaged over about 0.1 eV.", "Our list of phases has no other structure of this formula, so none was compared.", "r²SCAN puts grey tin, the reference for Sn, about 0.1 eV per atom too far below white tin, the metal (against the real difference in Mehl et al., arXiv:2010.07168). So a metal's formation energy can be about 0.1 eV too high for each Sn atom, as our fit to measured intermetallics also finds, with a wide scatter. That changes its energy above the hull only where elemental Sn is a competing phase."], "values": {"formation_energy_eV_per_atom": -0.559, "energy_above_hull_meV_per_atom": 32, "cohesive_energy_eV_per_atom": 3.98, "band_gap_eV": 0.0, "states_at_fermi_level_per_eV_per_atom": 0.49, "unenhanced_sommerfeld_coefficient_mJ_per_K2_per_mol_of_atoms": 1.15, "density_g_per_cm3": 6.07, "volume_Å3_per_atom": 22.49, "magnetic_order": "none", "formation_energy_with_spin_orbit_eV_per_atom": -0.56, "band_gap_with_spin_orbit_eV": 0.0, "states_at_fermi_level_with_spin_orbit_per_eV_per_atom": 0.49, "dimensions_of_bonding": 3, "is_polar": false, "nearest_neighbours_Å": {"Cu–Sn": 2.61, "Y–Cu": 3.08, "Ca–Sn": 3.31}, "neighbours": {"Ca": "6 Sn at 3.31 Å, 6 Cu at 3.40 Å and 2 Y at 3.82 Å", "Y": "6 Cu at 3.08 Å, 6 Sn at 3.16 Å and 2 Ca at 3.82 Å", "Cu": "3 Sn at 2.61 Å, 3 Y at 3.08 Å and 3 Ca at 3.40 Å", "Sn": "3 Cu at 2.61 Å, 3 Y at 3.16 Å and 3 Ca at 3.31 Å"}, "lowest_mixture_of_other_formulas": [{"formula": "YCuSn", "space_group": "F-43m", "share_of_atoms": 0.5, "formation_energy_eV_per_atom": -0.681, "structure_is_from": "our own calculations"}, {"formula": "Ca3CuSn3", "space_group": "C2/m", "share_of_atoms": 0.389, "formation_energy_eV_per_atom": -0.644, "structure_is_from": "Alexandria"}, {"formula": "Cu", "share_of_atoms": 0.111}], "energy_above_that_mixture_meV_per_atom": 32}, "structure": {"cell": {"a": 4.516, "c": 7.64}, "sites": [["Ca", "1a", 0, 0, 0], ["Y", "1b", 0, 0, 0.5], ["Cu", "2d", "1/3", "2/3", 0.2849], ["Sn", "2d", "1/3", "2/3", 0.7342]], "relaxed_in": "r²SCAN", "before_relaxation": {"source": "a calculated one from the Alexandria database", "space_group": "P-3m1", "cell": {"a": 4.568, "c": 7.577}, "sites": [["Ca", "1a", 0, 0, 0], ["Y", "1b", 0, 0, 0.5], ["Cu", "2d", "1/3", "2/3", 0.2855], ["Sn", "2d", "1/3", "2/3", 0.733]]}}, "notes_on_the_results": {"notes": ["The formation energy is relative to fcc Ca, hcp Y (ferromagnetic in r²SCAN, unlike the real metal; the moments lower that metal by about 40 meV per Y atom), fcc Cu and grey Sn.", "No lower state came from starting with parallel spins. The first, coarse run had moments, which died in the relaxation."]}, "run_times": {"relaxation_and_ground_state": ["The learned potential PET-MAD, first guess at the structure, which DFT may not use (6 atoms): 12 s on 4 vCPUs (AMD EPYC).", "r²SCAN single point, 5 runs (6 atoms): from 8 s (288 k-points, light settings) to 17 s (847 k-points) on 4 vCPUs (AMD EPYC), summing to 61 s.", "r²SCAN relaxation (6 atoms, 375 k-points, spin-polarised, 6 steps): 15 s on 16 vCPUs (AMD EPYC).", "r²SCAN single point with band energies (6 atoms, 375 k-points, bands at 202 k-points): 27 s on 4 vCPUs (AMD EPYC).", "r²SCAN single point with density of states (6 atoms, 196 k-points, 1,568-point k-mesh for the density of states): 12 s on 4 vCPUs (AMD EPYC).", "r²SCAN+SOC single point with density of states (6 atoms, 196 k-points, 1,568-point k-mesh for the density of states): 23 s on 16 vCPUs (AMD EPYC).", "Together these used 18 vCPU-minutes."]}}